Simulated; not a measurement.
{"formula": "CaCuIn2", "space_group": "Cmcm", "property": "a calculation that gave no result", "of": {"calculation": "a search for hops in a learned potential", "settings": {"ion": "In", "by": "vacancy"}}, "method": {"name": "a search for hops in a learned potential, for the crystal as relaxed in r²SCAN", "program": "UPET 0.3.1, and the DFT code"}, "structure": {"cell": {"a": 4.432, "b": 10.74, "c": 7.431}, "sites": [["Ca", "4c", 0, 0.067, 0.25], ["Cu", "4c", 0, 0.7846, 0.25], ["In", "8f", 0, 0.3557, 0.0516]], "relaxed_in": "r²SCAN", "starting_structure": "a measured one from the Crystallography Open Database"}, "ground_state": {"method": "r²SCAN", "program": "dft", "energy_above_hull_meV_per_atom": 39, "magnetic_order": "none"}, "notes_on_the_results": {"notes": ["No barrier is given for In by vacancies, since the lowest path that was found between In's own sites needs a hop of 3.26 Å, while Cu's lie 2.70 Å from them, so that a cycle of jumps through those, which isn't tried, may be lower. So DFT had no sound path to calculate. The search ran in the learned potential PET-MAD, in a supercell of 48 atoms that repeats every 10.7 Å, with the crystal's lattice held. The vacancy and its saddles were then relaxed again in a cell of 288 atoms (18.9 Å), whose energies are given. Energies are counted from the vacancy's lowest form. The lowest hops are one of 2.95 Å along c, with its saddle at 0.35 eV; one of 3.26 Å, at 0.70 eV; one of 3.19 Å in the bc plane, at 1.34 eV. Of 5 candidate hops, 3 were followed to a saddle. As the potential relaxes them, without DFT, the hops that it followed to a saddle cross the crystal in the ac plane at 0.70 eV, which fails a check and may be far off. That figure doesn't count as a value. Every barrier, place, length and energy here, but the perfect crystal's, comes from structures that the learned potential relaxed and DFT didn't. Within one search, any second potential only recalculates the energies, with no atom moved, and its figures aren't given here."]}, "run_times": {"this_calculation": ["The learned potential PET-MAD, relaxations and nudged elastic bands for a vacancy's hops, then single points of the smaller cell in PET-OMat (47 atoms, at least 3 paths, minima and saddles relaxed again with 287 atoms): 97 s on 16 vCPUs (AMD EPYC)."]}}